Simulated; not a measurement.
{"formula": "RbKPuO4", "space_group": "Cmcm", "property": "magnetic ground state among collinear orders", "method": {"name": "r²SCAN", "program": "dft", "known_error": "On compounds of Ce, Yb and the actinides in our tests, it told rightly whether a magnet has a net moment or is an antiferromagnet in 29 of 41, and gave moments to 30 of 43 that have no magnetic order."}, "notes": ["The moments are spins alone, and a site's is that within a sphere whose radius is about 0.4 of its atom's shortest bond.", "A label such as O1 counts that element's sites, in the structure's order.", "The values with spin–orbit coupling rest on a further run, with no atom moved and the spins started along c. All the others leave it out. A small change in an actinide's spin doesn't show that the coupling matters little.", "A partly filled 5f shell has several states in r²SCAN, and a calculation can end in one that is up to 0.1 eV per atom above the lowest, with another gap and another ranking of the magnetic orders.", "The moments on plutonium are the spins alone, without the orbital moment, which opposes the spin and is usually as large or larger. The real moments on plutonium, and their order, may be quite different, or they may vanish.", "r²SCAN puts the filled 5f levels of plutonium too high and the empty ones too low, so the real gap may be much wider than r²SCAN's, as it was by 1.5 to 2 eV in our tests of three dioxides.", "With spin–orbit coupling a gap in r²SCAN is usually too narrow, so it needn't be nearer the real one than the gap without."], "caution": "Some of these results are doubtful; see the notes after them.", "values": {"magnetic_order": "antiferromagnetic", "kind_of_order_is_decided_in_this_method": true, "net_moment_μB_per_formula_unit": 0.0, "site_moments_μB": {"Pu": [1.82, -1.82], "O1": [0.1, -0.1], "O2": [0.1, -0.1]}, "with_spin_orbit": {"sizes_of_spin_moments_μB": {"Pu": 1.63}}, "without_it_on_the_same_k_points": {"sizes_of_spin_moments_μB": {"Pu": 1.82}}, "list_of_orders_from_another_structure_or_filling": [{"order": "spins opposed in half of the Pu–Pu pairs at 4.33 Å, all at 7.35 Å, half at 7.39 Å and none at 7.43 Å", "energy_meV_per_magnetic_atom": -29}, {"order": "spins opposed in half of the Pu–Pu pairs at 4.33 Å, none at 7.35 Å, half at 7.39 Å and all at 7.43 Å", "energy_meV_per_magnetic_atom": -29}, {"order": "spins opposed in half of the Pu–Pu pairs at 4.33 Å, half at 7.35 Å, none at 7.39 Å and half at 7.43 Å", "energy_meV_per_magnetic_atom": -28}, {"order": "spins opposed in half of the Pu–Pu pairs at 4.33 Å, half at 7.35 Å, all at 7.39 Å and half at 7.43 Å", "energy_meV_per_magnetic_atom": -28}, {"order": "the ground state's order (spins opposed in all of the Pu–Pu pairs at 4.33 Å, all at 7.35 Å, none at 7.39 Å and all at 7.43 Å)", "energy_meV_per_magnetic_atom": -4.6}, {"order": "parallel spins", "energy_meV_per_magnetic_atom": 0}]}, "structure": {"cell": {"a": 6.139, "b": 13.407, "c": 6.141}, "sites": [["Rb", "4c", 0, 0.098, 0.25], ["K", "4c", 0, 0.3931, 0.25], ["Pu", "4c", 0, 0.7484, 0.25], ["O", "4c", 0, 0.6076, 0.25], ["O", "4c", 0, 0.8882, 0.25], ["O", "8d", 0.25, 0.25, 0]], "relaxed_in": "r²SCAN", "starting_structure": "a calculated one from the Alexandria database"}, "ground_state": {"method": "r²SCAN", "program": "dft", "energy_above_hull_meV_per_atom": 0}, "notes_on_the_results": {"notes": ["By their coarse meshes of k-points, the list's energies can be several meV off.", "The runs in the list of orders had another structure, spin state or filling of the orbitals than the ground state, so their energies don't measure the coupling of its spins.", "Spins are opposed in all of the Pu–Pu pairs at 4.34 Å and in none at 6.14 Å. The spins form alternating (001) layers, 3.1 Å apart. The pairs that O bridges at over 140° are Pu–O–Pu at 4.34 Å (180°), all opposed.", "This is the lowest state found from ten collinear starts. The list's distances and energies, per Pu, are from rougher runs with fewer k-points, on the structure to which parallel spins first relaxed. With the two compared states relaxed and with the full k-points, this state lies 17.9 meV per Pu below parallel spins. The order that is lowest in the list has no final run to set against this one, so the pattern of the opposed spins is in doubt. The list leaves out further states, from −4.5 up. In the list, the state at 0 is a metal.", "Parallel spins gain 27 meV per Pu by a distortion that changes the crystal's symmetry, to which an opposed order led, and the comparison allows for that. Much of that gain may come from another filling of the f orbitals, and not from the atoms' moves.", "A distortion to a lower symmetry strains the crystal by up to 0.3% and shifts atoms by up to 0.03 Å, which is averaged out in the structure that is given."]}}